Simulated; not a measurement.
{"formula": "Ca4Bi2Te", "space_group": "I-42d", "property": "refractive index and optical absorption", "method": {"name": "r²SCAN with spin–orbit coupling, by independent particles, with the shift that would give HSE06's gap without the coupling, and without excitons, local fields or phonons", "program": "dft", "known_error": "In our tests it missed 15 measured gaps of compounds of Tl, Pb or Bi by 0.4 eV on average, mostly too low, and eight refractive indices were 4% too high."}, "notes": ["Each transition is smeared by 0.1 eV, which limits how well an onset is placed.", "The remaining notes are on the crystal's structure and ground state.", "Without spin–orbit coupling, the gap in r²SCAN+rVV10 of a compound of Pb, Bi or Po can be far wider than the real one, as it is in PbTe and Bi₂Te₃.", "With spin–orbit coupling a gap in r²SCAN+rVV10 is usually too narrow, so it needn't be nearer the real one than the gap without."], "structure": {"cell": {"a": 9.551, "c": 9.551}, "sites": [["Ca", "16e", 0.0746, 0.1758, 0.3061], ["Bi", "8d", 0.369, 0.25, 0.125], ["Te", "4a", 0, 0, 0]], "relaxed_in": "r²SCAN+rVV10", "starting_structure": "a guess, made by putting other elements into another crystal's structure, and relaxing or resizing it with learned potentials"}, "values": {"refractive_index_at_long_wavelengths": 3.2, "electronic_permittivity": 10.2, "refractive_index_at_589_nm": 3.8, "refractive_index_at_589_nm_by_polarisation": {"across c": 3.81, "along c": 3.77}, "birefringence_at_long_wavelengths": 0.032, "birefringence_at_589_nm": 0.036, "abbe_number": null, "onset_of_direct_absorption_at_1_per_μm_eV": 1.36, "onset_above_band_gap_eV": 0.13, "onset_of_direct_absorption_at_10_per_μm_eV": 1.73, "direct_absorption_at_589_nm_per_μm": 25, "efficiency_of_an_ideal_solar_cell_0.5_μm_thick_by_direct_absorption_percent": 29.8}, "ground_state": {"method": "r²SCAN+rVV10", "program": "dft", "energy_above_hull_meV_per_atom": 0, "magnetic_order": "none"}, "notes_on_the_results": {"notes": ["Every transition is moved up by 0.11 eV, which without the coupling would make the least direct gap 1.74 eV, as in HSE06. The coupling narrows r²SCAN's least direct gap by 0.47 eV, to 1.15 eV, which the shift makes 1.26 eV. It narrows r²SCAN's band gap by 0.47 eV, and the same change turns the 1.71 eV in HSE06 into 1.24 eV.", "Up to 8 eV, the mean ε₂, smoothed, has peaks of 12 at 2.9 eV and 11 at 4.1 eV.", "Light of 589 nm lies above the direct gap, so the index there is the real part of a complex one, which we haven't tested and which can change fast with the wavelength. The mean index doesn't rise from 656 nm to 486, where it is 4.05 and 3.42, so it has no Abbe number.", "Sunlight (AM1.5G) offers 38.1 mA/cm² above the band gap of 1.24 eV, of which a film 500 nm thick on a mirror, with no reflection at its front, absorbs 34.4. With only the radiative loss of a perfect absorber with that gap, a film's efficiency would be 29.8%.", "Without the coupling, by the same functional and shift, absorption would reach 1 per μm at 1.77 eV, which is 0.06 eV above its band gap of 1.71 eV; at 589 nm the absorption would be 16 per μm and the index 4.39; a film's efficiency would be 26.6%."]}, "run_times": {"this_property": ["r²SCAN single point, 2 runs (14 atoms): 11 s (3×3×3 k-mesh) and 22 s (5×5×5 k-mesh) on 4 vCPUs (AMD EPYC).", "r²SCAN single point with band energies (14 atoms, 3×3×3 k-mesh, bands at 42 k-points): 19 s on 16 vCPUs (AMD EPYC).", "r²SCAN single point with band energies (14 atoms, 3×3×3 k-mesh, bands at 16 k-points): 32 s on 4 vCPUs (AMD EPYC).", "HSE06 single point with band energies (14 atoms, 32 k-points, bands at 1 k-point): 54 s on 16 vCPUs (AMD EPYC).", "r²SCAN+SOC single point with band energies (14 atoms, 3×3×3 k-mesh, with a search for the band edges over many further k-points): 26 s on 16 vCPUs (AMD EPYC).", "r²SCAN+SOC single point with independent-particle optics (14 atoms, 5×5×5 k-mesh, 15×15×15 k-mesh for the optics, 232 empty bands): 1.9 h on 32 vCPUs (Intel Xeon).", "r²SCAN single point with independent-particle optics (14 atoms, 5×5×5 k-mesh, 15×15×15 k-mesh for the optics, 116 empty bands): 8.6 min on 16 vCPUs (AMD EPYC).", "r²SCAN single point with independent-particle optics (14 atoms, 32 k-points, 116 empty bands): 7.4 min on 4 vCPUs (AMD EPYC).", "Together these used 63 vCPU-hours."]}}